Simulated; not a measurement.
{"formula": "CuAlTe2", "space_group": "I-42d", "property": "relaxed structure and ground state", "method": {"name": "HSEsol", "program": "dft", "in_general": "The crystal is relaxed with density functional theory in a plane-wave PAW code, using HSEsol, a hybrid of PBEsol with a quarter of exact exchange at short range, with spin. DFT starts from a learned potential's guess (PET-MAD or PET-OMat) where that lies near the starting structure, and from the starting structure too where the guess goes far. A few collinear magnetic orders are tried wherever a moment survives, and the relaxation keeps the starting symmetry unless such an order lowers it. All this is at 0 K, for perfectly ordered crystals, without zero-point energy, spin–orbit coupling, a Hubbard U or long-range dispersion forces. Here r²SCAN relaxes each crystal first and searches its magnetic orders. HSEsol then relaxes it again on a coarser k-mesh, and its energy is corrected to the usual mesh by the change that r²SCAN shows between the two. In HSE06, where we tested it, that leaves an error of about 2 meV per atom in an insulator, and up to 20 in a metal. Where both functionals give a crystal no moments and a gap of over 0.15 eV, and r²SCAN shows that the coarser mesh displaces its structure, that is corrected in the same way.", "caveats": ["Spin–orbit coupling, which is left out, may narrow this gap. In our tests on 257 tellurides, pooled over methods from PBE and r²SCAN to hybrids and G₀W₀, it took 0.2 eV off the gap in the median, and up to 0.6.", "HSEsol keeps HSE06's screening length, which HSE06's authors chose partly by its agreement with 13 solids' measured band gaps, and this crystal may have been among them."]}, "values": {"volume_Å3_per_atom": 26.82, "density_g_per_cm3": 5.35, "formation_energy_eV_per_atom": -0.489, "band_gap_eV": 2.24, "least_direct_gap_eV": 2.24, "magnetic_order": "none"}, "structure": {"cell": {"a": 6.006, "c": 11.895}, "sites": [["Cu", "4a", 0, 0, 0], ["Al", "4b", 0, 0, 0.5], ["Te", "8d", 0.2432, 0.25, 0.125]], "relaxed_in": "HSEsol", "starting_structure": "a calculated one from the Materials Project", "before_relaxation": {"space_group": "I-42d", "cell": {"a": 6.035, "c": 12.012}, "sites": [["Cu", "4a", 0, 0, 0], ["Al", "4b", 0, 0, 0.5], ["Te", "8d", 0.2416, 0.25, 0.125]]}}, "measured": ["Measured at an unlisted temperature: a = 5.976 Å and c = 11.804 Å (Hahn et al., Zeitschrift für anorganische und allgemeine Chemie 271, 153, 1953; COD 1542203). The relaxed volume is 1.8% larger. Only the cell is compared, since that entry's coordinates are uncertain."], "notes_on_the_results": {"notes": ["Relaxed CuAlTe₂: space group I-42d, 8 atoms in the primitive cell, 26.82 Å³ per atom, 5.35 g/cm³", "Neighbours: Cu has 4 Te at 2.57 Å [CuTe₄ tetrahedron]. Al has 4 Te at 2.62 Å [AlTe₄ tetrahedron]. Te has 2 Cu at 2.57 Å and 2 Al at 2.62 Å.", "Formation energy: −0.489 eV per atom, from fcc Cu (space group Fm-3m), fcc Al (space group Fm-3m) and trigonal Te (space group P3_121).", "Magnetism: no moments.", "r²SCAN had relaxed the crystal to 27.41 Å³ per atom.", "Band gap (HSEsol): 2.24 eV, direct, at Γ. Spin–orbit coupling, which is left out, may narrow this gap. In our tests on 257 tellurides, pooled over methods from PBE and r²SCAN to hybrids and G₀W₀, it took 0.2 eV off the gap in the median, and up to 0.6. On this structure r²SCAN's gap is 1.75 eV, and direct."]}, "run_times": {"this_calculation": ["r²SCAN single point, 4 runs (8 atoms): from 7 s (3×3×3 k-mesh) to 14 s (200 k-points) on 4 vCPUs, summing to 44 s.", "r²SCAN relaxation (8 atoms, 75 k-points, 4 steps): 14 s on 4 vCPUs (Intel Xeon 6975P-C).", "HSEsol relaxation (8 atoms, 3×3×3 k-mesh, 4 steps): 76 s on 16 vCPUs (AMD EPYC).", "r²SCAN single point with band energies, 3 runs (8 atoms, 75 k-points): from 7 s (bands at 15 k-points) to 15 s (bands at 49 k-points) on 4 vCPUs (AMD EPYC), summing to 32 s.", "HSEsol single point with band energies (8 atoms, 75 k-points, bands at 4 k-points): 38 s on 16 vCPUs (AMD EPYC).", "Together these used 36 vCPU-minutes."]}}